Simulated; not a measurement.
{"formula": "SrPbO3", "space_group": "Pnma", "property": "relaxed structure and ground state", "method": {"name": "AM05", "program": "VASP 6.6.1", "in_general": "The crystal is relaxed with density functional theory in VASP, a plane-wave PAW code, using AM05, a GGA functional, with spin. DFT starts from a learned potential's guess (PET-MAD or PET-OMat) where that lies near the starting structure, and from the starting structure too where the guess goes far. A few collinear magnetic orders are tried wherever a moment survives, and the relaxation keeps the starting symmetry unless such an order lowers it. All this is at 0 K, for perfectly ordered crystals, without zero-point energy, spin–orbit coupling, a Hubbard U or long-range dispersion forces. VASP gives the energies, forces and stresses, and our own optimiser moves the atoms and the cell, with the stress corrected for the finite cutoff."}, "structure": {"cell": {"a": 6.033, "b": 8.361, "c": 5.877}, "sites": [["Sr", "4c", 0.0517, 0.25, 0.4856], ["Pb", "4a", 0, 0, 0], ["O", "4c", 0.4588, 0.25, 0.6024], ["O", "8d", 0.2043, 0.5542, 0.7009]], "relaxed_in": "AM05", "starting_structure": "a measured one from the Crystallography Open Database", "before_relaxation": {"space_group": "Pnma", "cell": {"a": 5.964, "b": 8.32, "c": 5.86}, "sites": [["Sr", "4c", 0.0453, 0.25, 0.4879], ["Pb", "4a", 0, 0, 0], ["O", "4c", 0.4654, 0.25, 0.6129], ["O", "8d", 0.204, 0.553, 0.7046]]}}, "values": {"volume_Å3_per_atom": 14.82, "density_g_per_cm3": 7.68, "band_gap_eV": 0.88, "least_direct_gap_eV": 0.88, "magnetic_order": "none"}, "measured": ["Measured at an unlisted temperature: a = 5.964 Å, b = 8.320 Å and c = 5.860 Å (Zeitschrift für Naturforschung B 30, 277, 1975; COD 2002889). The relaxed volume is 1.9% larger. In the measured cell, the relaxed fractional coordinates put every atom within 0.08 Å of its measured place."], "notes_on_the_results": {"notes": ["Relaxed SrPbO₃: space group Pnma, 20 atoms in the primitive cell, 14.82 Å³ per atom, 7.68 g/cm³", "Neighbours: Sr has 8 O at 2.49 to 2.99 Å [1 more O at 3.50 Å]. Pb has 6 O at 2.19 Å [PbO₆ octahedron]. O1 has 2 Pb at 2.19 Å (145° apart) and 2 Sr at 2.49 and 2.55 Å. O2 has 2 Pb at 2.19 Å (148° apart) and 3 Sr (1 at 2.50, 1 at 2.76 and 1 at 2.99 Å). The shortest Sr–Pb distance is 3.42 Å.", "Elemental O couldn't be calculated in AM05, so there is no formation energy.", "Magnetism: no moments survive from a start with parallel spins.", "Band gap (AM05): 0.88 eV, direct, at Γ. The valence bands are as high at the zone-boundary point k = (0.5, 0, 0.5), to within 0.01 eV. Here k is in the reciprocal axes of the conventional cell."]}, "run_times": {"this_calculation": ["VASP, AM05 single point, 2 runs (20 atoms): 80 s (3×3×3 k-mesh, spin-polarised, light settings) and 2.3 min (72 k-points) on 32 vCPUs (AMD EPYC).", "The learned potential PET-OMat, finite-difference Hessian to precondition DFT's relaxation (20 atoms): 12 s on 4 vCPUs (AMD EPYC).", "VASP, AM05 relaxation (20 atoms, 36 k-points, 3 steps): 2.8 min on 32 vCPUs (AMD EPYC).", "VASP, AM05 single point with band energies (20 atoms, 72 k-points, bands at 139 k-points): 5.0 min on 32 vCPUs (AMD EPYC).", "Together these used 6.1 vCPU-hours."]}}